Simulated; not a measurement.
{"material": "GaN, as a (0001) film at +3% biaxial strain", "series": ["Wurtzites, in a cell of 48 formula units, as a film at +3% strain: the host changes", "GaN, in a cell of 48 formula units, as a film: the strain changes"], "method": "Plane-wave PAW DFT in our DFT code, with static nuclei, in a neutral periodic cell of 48 formula units, Ga48N48. Structures were searched with the learned potential PET-MAD, which also proposed the steps, and relaxed on r²SCAN+rVV10's forces at the k-point (¼, ¼, ¼). Values in r²SCAN, PBEsol and LDA are each relaxed again in that functional, on its own lattice, and HSE06's are single points on the r²SCAN+rVV10 structures. Energies, gaps and charges are taken on four k-points that include Γ, after a search for lower electronic states, which also tries spin in the main method, and in the others if the gap is narrow. A gap is between the last filled and the first empty level there, a defect's included. The smooth cutoff is centred at 570 eV, or 510 eV in HSE06. The film is a bulk cell with no surfaces, whose plane is held at this strain from the same composition's stress-free wurtzite phase (positive is tensile). Its height is free. The RPA (with screening to 400 eV) is a single point on r²SCAN's orbitals, with the r²SCAN+rVV10 structures folded back to their small cells (8×8×5 k-points for 4 atoms). Coordinations are Hoppe's effective ones, with their weighted bond lengths. Uniform reversal is a climbing elastic band on which the columns of atoms along c are held in step. The atoms are otherwise free. A barrier is its top over the starting state. That top wasn't tested for a second unstable direction, so a lower way may lie beside it. The polarisation is half the charge that a reversal moves along c, by Berry phases. Those phases, and the images' and the reversed state's energies, are at (¼, ¼, ¼). The steepest slope is the field along c at which the band's own path would run downhill throughout. Nothing is relaxed in a field, so it only estimates the intrinsic coercive field. Real films switch by nuclei and moving walls, at lower fields. The free path holds no atoms, and its barrier depends on the cell's size. It was searched with PET-MAD, on which its way between the saddles rests. The other methods have only the saddle that is highest in the main one.", "known_errors": ["The checks against measurements give mean differences, for r²SCAN+rVV10 unless another method is named. Our marks were set beforehand. A value's is in brackets, and changes between compositions or stresses have to be within 50% of their size, with 80% going the right way.", "The polarisation, against the remanent one of AlScN, AlBN, AlYN, AlGdN, GaScN and ZnMgO films: 7% off on 15 values (mark 10%); the changes are 37% off; 6 of 6 go the right way. This met our marks.", "The steepest slope of a uniform reversal's energy against its polarisation, in stress-free cells, against alloy films' coercive fields: 4.0 times as large on 9 values (mark 50%). This missed our marks. In clamped AlScN it's 6 times. Films switch by nuclei and moving walls.", "That slope's relative changes, against those of coercive fields: the changes are 39% off; 12 of 14 go the right way. This met our marks.", "Barriers have no measured values. Other dopants weren't checked, nor the effects of vacancies.", "VASP's r²SCAN+rVV10 differs by 1% on 6 barriers (of 228 meV per formula unit on average).", "In undoped crystals, on 24 barriers (of 409 meV per formula unit on average), the differences from the RPA are 3% for r²SCAN+rVV10, 4% for r²SCAN, 8% for PBEsol, 4% for LDA and 2% for HSE06.", "The free path is searched twice, the second time harder, and the lower sound one is kept. ", "Our DFT code warns that the Berry phases' mesh is coarse, but 2×2×4 k-points changed 7 polarisations by 0.2% at most.", "Another quasi-random arrangement of the dopants changed 12 uniform barriers by 4% on average, and 19 meV per formula unit at most."], "starting_state": {"r²SCAN+rVV10": {"a_A": 3.272, "c_A": 5.1, "c_over_a": 1.559, "mean_u": 0.3837, "least_and_most_buckling_of_a_column_A": [0.59, 0.59], "volume_per_cation_site_A3": 23.64, "by_element": {"Ga": {"coordination": 4.0, "bond_A": 1.974, "bader_charge_e": 1.66}, "N": {"coordination": 4.0, "bond_A": 1.974, "bader_charge_e": -1.66}}, "mean_stress_in_the_plane_GPa": 12.1}, "gap_eV": {"r²SCAN+rVV10": 1.98, "HSE06": 2.85}}, "uniform_reversal": {"by the layered hexagonal structure": {"motion": "Each buckled layer flattens, and buckles the other way.", "barrier_meV_per_formula_unit": {"r²SCAN+rVV10": 440.9, "r²SCAN": 444.0, "PBEsol": 421.0, "LDA": 438.9, "HSE06": 448.9, "RPA@r²SCAN": 447.3}, "polarisation_uC_per_cm2": {"r²SCAN+rVV10": 123.4, "r²SCAN": 122.9, "PBEsol": 123.0, "LDA": 125.5}, "steepest_slope_as_a_field_there_and_back_MV_per_cm": {"r²SCAN+rVV10": [34.8, 34.8], "r²SCAN": [35.3, 35.4], "PBEsol": [33.3, 33.3], "LDA": [35.1, 35.0]}, "reversed_state's_energy_meV_per_formula_unit": {"r²SCAN+rVV10": 0.0, "r²SCAN": 0.0, "PBEsol": 0.0, "LDA": 0.0}, "r²SCAN+rVV10": {"anions'_mean_travel_against_the_cations_A": 1.186, "effective_charge_of_an_anion_over_that_travel_e": -3.07, "images": {"charge_switched_uC_per_cm2": [0.0, 6.4, 16.5, 32.5, 56.3, 86.5, 123.4, 160.2, 190.7, 214.9, 230.4, 240.5, 246.8], "energy_meV_per_formula_unit": [0.0, 16.1, 56.4, 129.4, 251.7, 380.1, 441.6, 380.3, 250.3, 126.3, 55.6, 15.6, 0.0], "largest_force_left_eV_per_A": 0.05}}, "top": {"r²SCAN+rVV10": {"a_A": 3.272, "c_A": 4.775, "c_over_a": 1.459, "mean_u": 0.5, "least_and_most_buckling_of_a_column_A": [0.0, 0.0], "volume_per_cation_site_A3": 22.14, "by_element": {"Ga": {"coordination": 3.3, "bond_A": 1.907, "bader_charge_e": 1.71}, "N": {"coordination": 3.3, "bond_A": 1.907, "bader_charge_e": -1.71}}, "mean_stress_in_the_plane_GPa": -3.8}, "gap_eV": {"r²SCAN+rVV10": 1.99, "HSE06": 2.84}}}}, "lowest_free_path_found": {"search": "PET-MAD relaxed 10 paths, towards 1 reversed state. The one that was kept, by its r²SCAN+rVV10 top, began as the route by the layered hexagonal structure, taken by single columns. It has 21 high summits in PET-MAD, of which r²SCAN+rVV10 refined 1.", "barrier_meV_per_formula_unit": {"r²SCAN+rVV10": 108.0, "r²SCAN": 103.0, "PBEsol": 101.2, "LDA": 107.8, "HSE06": 101.6}, "r²SCAN+rVV10": {"barrier_eV_per_cell": 5.18, "barrier_over_the_lowest_uniform_one": 0.24, "columns_at_the_top": {"under a fifth of the way": 5, "on their way": 1, "over four fifths of the way": 18}}, "top": {"r²SCAN+rVV10": {"a_A": 3.272, "c_A": 5.162, "c_over_a": 1.578, "mean_u": 0.5635, "least_and_most_buckling_of_a_column_A": [-0.63, 0.6], "volume_per_cation_site_A3": 23.93, "by_element": {"Ga": {"coordination": 3.9, "bond_A": 1.966, "bader_charge_e": 1.66}, "N": {"coordination": 3.9, "bond_A": 1.966, "bader_charge_e": -1.66}}, "mean_stress_in_the_plane_GPa": 9.9}, "gap_eV": {"r²SCAN+rVV10": 1.89, "HSE06": 2.75}}}, "changes": {"from": "GaN, as a (0001) film at 0% biaxial strain", "the barrier to uniform reversal by the layered hexagonal structure, in meV per formula unit": {"r²SCAN+rVV10": -145.4, "r²SCAN": -133.3, "PBEsol": -138.0, "LDA": -148.5, "HSE06": -135.2, "RPA@r²SCAN": -150.4, "methods_agree_on_the_sign": "yes"}, "the barrier on the lowest free path found, in meV per formula unit": {"r²SCAN+rVV10": -20.0, "r²SCAN": -18.4, "PBEsol": -18.9, "LDA": -20.6, "HSE06": -17.9, "methods_agree_on_the_sign": "yes"}, "the polarisation that reverses by the layered hexagonal structure, in μC/cm²": {"r²SCAN+rVV10": -10.8, "r²SCAN": -10.7, "PBEsol": -10.6, "LDA": -11.1, "methods_agree_on_the_sign": "yes"}}, "r²SCAN+rVV10_structure_at_the_top_by_the_layered_hexagonal_structure": {"cell_A": [[9.816, 0.0, 0.0], [0.0, 11.335, 0.0], [0.0, 0.0, 9.551]], "fractional_positions": {"Ga": "0.0001 0.0000 0.9709; 0.1667 0.2500 0.9709; 0.9999 0.1667 0.2209; 0.1666 0.4167 0.2209; 0.0001 0.0000 0.4709; 0.1667 0.2500 0.4709; 0.9999 0.1667 0.7209; 0.1666 0.4167 0.7209; 0.0001 0.5000 0.9709; 0.1667 0.7500 0.9709; 0.9999 0.6667 0.2209; 0.1666 0.9167 0.2209; 0.0000 0.5000 0.4709; 0.1667 0.7500 0.4709; 0.9999 0.6667 0.7209; 0.1666 0.9167 0.7209; 0.3334 0.0000 0.9709; 0.5001 0.2500 0.9709; 0.3333 0.1667 0.2209; 0.4999 0.4167 0.2209; 0.3334 0.0000 0.4709; 0.5001 0.2500 0.4709; 0.3333 0.1667 0.7209; 0.4999 0.4167 0.7209; 0.3334 0.5000 0.9709; 0.5000 0.7500 0.9709; 0.3333 0.6667 0.2209; 0.4999 0.9167 0.2209; 0.3334 0.5000 0.4709; 0.5001 0.7500 0.4709; 0.3333 0.6667 0.7209; 0.4999 0.9167 0.7209; 0.6667 0.0000 0.9709; 0.8334 0.2500 0.9709; 0.6666 0.1667 0.2209; 0.8333 0.4167 0.2209; 0.6667 0.0000 0.4709; 0.8334 0.2500 0.4709; 0.6666 0.1667 0.7209; 0.8333 0.4167 0.7209; 0.6667 0.5000 0.9709; 0.8334 0.7500 0.9709; 0.6666 0.6667 0.2209; 0.8333 0.9167 0.2209; 0.6667 0.5000 0.4709; 0.8334 0.7500 0.4709; 0.6666 0.6667 0.7209; 0.8333 0.9167 0.7209", "N": "0.0000 0.0000 0.2209; 0.1667 0.2500 0.2209; 0.0000 0.1666 0.4709; 0.1667 0.4166 0.4709; 0.0000 0.0000 0.7209; 0.1667 0.2500 0.7209; 0.0000 0.1666 0.9709; 0.1667 0.4166 0.9709; 0.0000 0.5000 0.2209; 0.1667 0.7500 0.2209; 0.0000 0.6666 0.4709; 0.1667 0.9166 0.4709; 0.0000 0.5000 0.7209; 0.1667 0.7500 0.7209; 0.0000 0.6666 0.9709; 0.1667 0.9166 0.9709; 0.3333 0.0000 0.2209; 0.5000 0.2500 0.2209; 0.3333 0.1666 0.4709; 0.5000 0.4166 0.4709; 0.3333 0.0000 0.7209; 0.5000 0.2500 0.7209; 0.3333 0.1666 0.9709; 0.5000 0.4166 0.9709; 0.3333 0.5000 0.2209; 0.5000 0.7500 0.2209; 0.3333 0.6666 0.4709; 0.5000 0.9166 0.4709; 0.3333 0.5000 0.7209; 0.5000 0.7500 0.7209; 0.3333 0.6666 0.9709; 0.5000 0.9166 0.9709; 0.6667 0.0000 0.2209; 0.8333 0.2500 0.2209; 0.6667 0.1666 0.4709; 0.8333 0.4166 0.4709; 0.6667 0.0000 0.7209; 0.8333 0.2500 0.7209; 0.6667 0.1666 0.9709; 0.8333 0.4166 0.9709; 0.6667 0.5000 0.2209; 0.8333 0.7500 0.2209; 0.6667 0.6666 0.4709; 0.8333 0.9166 0.4709; 0.6667 0.5000 0.7209; 0.8333 0.7500 0.7209; 0.6667 0.6666 0.9709; 0.8333 0.9166 0.9709"}}, "run_times": ["one route's r²SCAN+rVV10 relaxations and elastic bands in our DFT code, with starts and steps from PET-MAD (96 atoms): 751 s on 4 vCPUs (AMD EPYC).", "a search for paths with PET-MAD, and its r²SCAN+rVV10 saddles in our DFT code (96 atoms): 2,547 s on 8 vCPUs (AMD EPYC).", "a search for paths with PET-MAD, and its r²SCAN+rVV10 saddles in our DFT code (96 atoms): 4,983 s on 16 vCPUs (AMD EPYC).", "r²SCAN+rVV10 single points in our DFT code, with a search for lower electronic states and Bader charges (96 atoms): 199 s on 16 vCPUs (AMD EPYC).", "the phases, bands and saddle relaxed again in r²SCAN, in our DFT code, with steps from PET-MAD (96 atoms): 792 s on 8 vCPUs (AMD EPYC).", "r²SCAN single points in our DFT code, with a search for lower electronic states (96 atoms): 55 s on 16 vCPUs (AMD EPYC).", "the phases, bands and saddle relaxed again in PBEsol, in our DFT code, with steps from PET-MAD (96 atoms): 483 s on 8 vCPUs (AMD EPYC).", "PBEsol single points in our DFT code, with a search for lower electronic states (96 atoms): 47 s on 16 vCPUs (AMD EPYC).", "the phases, bands and saddle relaxed again in LDA, in our DFT code, with steps from PET-MAD (96 atoms): 341 s on 8 vCPUs (AMD EPYC).", "LDA single points in our DFT code, with a search for lower electronic states (96 atoms): 42 s on 16 vCPUs (AMD EPYC).", "HSE06 single points in our DFT code, with a search for lower electronic states (96 atoms): 30 s on one H100.", "single point with r²SCAN, then the RPA, in our DFT code, 3 runs (4 atoms): 11 to 18 s each on one H200.", "r²SCAN+rVV10 single points in our DFT code, with a search for lower electronic states and Berry phases (96 atoms): 126 s on 8 vCPUs (AMD EPYC).", "r²SCAN single points in our DFT code, with a search for lower electronic states and Berry phases (96 atoms): 110 s on 16 vCPUs (Intel Xeon).", "PBEsol single points in our DFT code, with a search for lower electronic states and Berry phases (96 atoms): 93 s on 16 vCPUs (AMD EPYC).", "LDA single points in our DFT code, with a search for lower electronic states and Berry phases (96 atoms): 62 s on 16 vCPUs (AMD EPYC)."]}